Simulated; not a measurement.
{"formula": "La2ZrRh4Sb3", "space_group": "P-4m2", "property": "magnetic ground state among collinear orders", "method": {"name": "r²SCAN", "program": "dft", "known_error": "On metals with no moment on V to Ni or in an f shell in our tests, it told rightly whether a magnet has a net moment or is an antiferromagnet in 4 of 7, gave moments to 7 of 18 that have no magnetic order, and made weak magnets' moments several times too large. Its competing phases and elements may have used any of our builds. Put on one zero, their energies agreed within 0.13 meV per atom in nine of ten, but about one magnetic run in fifty ended in another state."}, "notes": ["The moments are spins alone, and a site's is that within a sphere whose radius is about 0.4 of its atom's shortest bond.", "A label such as Rh1 counts that element's sites, in the structure's order.", "The values with spin–orbit coupling rest on a further run, with no atom moved and the spins started along c. All the others leave it out."], "caution": "Some of these results are doubtful; see the notes after them.", "structure": {"cell": {"a": 4.418, "c": 11.117}, "sites": [["La", "2g", 0, 0.5, 0.2613], ["Zr", "1a", 0, 0, 0], ["Rh", "1c", 0.5, 0.5, 0.5], ["Rh", "1d", 0, 0, 0.5], ["Rh", "2g", 0, 0.5, 0.8648], ["Sb", "1b", 0.5, 0.5, 0], ["Sb", "2g", 0, 0.5, 0.6313]], "relaxed_in": "r²SCAN", "starting_structure": "a calculated one from the Alexandria database"}, "values": {"magnetic_order": "antiferromagnetic", "kind_of_order_is_decided_in_this_method": false, "net_moment_μB_per_formula_unit": 0.0, "site_moments_μB": {"La": [0.03, -0.03], "Rh1": [0.28, -0.28], "Rh2": [0.29, -0.29]}, "with_spin_orbit": {"sizes_of_spin_moments_μB": {"Rh": {"from": 0.02, "to": 0.28}}}, "without_it_on_the_same_k_points": {"sizes_of_spin_moments_μB": {"Rh": {"from": 0.02, "to": 0.29}}}, "list_of_orders": [{"order": "the ground state's order (spins opposed in none of the Rh1–Rh1 pairs at 4.42 Å and all at 11.12 Å)", "energy_meV_per_magnetic_atom": -0.6}, {"order": "parallel spins", "energy_meV_per_magnetic_atom": 0}, {"order": "spins opposed in all of the Rh1–Rh1 pairs at 4.42 Å and none at 11.12 Å (0.2 μB on only half of the Rh)", "energy_meV_per_magnetic_atom": 1.8}, {"order": "spins opposed in all of the Rh1–Rh1 pairs at 4.42 Å and all at 11.12 Å (0.2 μB on only half of the Rh)", "energy_meV_per_magnetic_atom": 1.9}]}, "ground_state": {"method": "r²SCAN", "program": "dft", "energy_above_hull_meV_per_atom": 81}, "notes_on_the_results": {"notes": ["By their coarse meshes of k-points, the list's energies can be several meV off.", "The magnetic order is undecided, since the lowest states are too close to rank with confidence. One of them has a net moment of 0.7 μB per formula unit, and the values are for another. Spins are parallel out to 9.88 Å, and opposed in all of the Rh1–Rh1 pairs at 11.12 Å and in all of the Rh2–Rh2 pairs at 11.12 Å. The spins form alternating (001) layers, 11.1 Å apart. DFT often gives a metal weak moments that the real one lacks, so this one's may not be real.", "This is the lowest state found from 11 collinear starts. The list's distances and energies, per magnetic atom, are from rougher runs with fewer k-points, on the structure relaxed from parallel spins. With the full k-points, and relaxed only where that promised a gain, this state lies 1.3 meV per magnetic atom below parallel spins. Relaxing this order promised next to no gain, so its structure is the one to which the parallel start relaxed. The list leaves out the state without moments, which lies at +3.7. The atoms that count as magnetic here are half of the Rh."]}}